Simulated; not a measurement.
{"formula": "HgCd3Te4", "space_group": "P-43m", "property": "point defect", "of": {"defect": "Te on Cd's site"}, "method": {"name": "HSE06 supercell at one k-point, with the atoms held where r²SCAN+rVV10 left them after a search in PBEsol, and corrected for its size", "program": "VASP 6.6.1, with our DFT code for the band gap and the permittivities, and pydefect 0.10.1 for the correction", "known_error": "This sort of defect wasn't checked systematically, but donors' levels deeper than 0.1 eV were 0.3 eV from measured ones on average, and anion vacancies' 0.5 eV."}, "notes": ["Charges from +4 to −2 were calculated, in a supercell of 48 atoms whose images lie 11.3 Å apart. There, at one mean-value k-point, away from Γ, VASP relaxed 24 defect structures with PBEsol, and then, with r²SCAN+rVV10, the best at each charge that the defect held. A relaxation stops, often at its first step in the second functional, once it is predicted to gain under 4 meV more in the first or 8 meV in the second, and that gain is counted. One that runs out of steps may have up to 50 meV left. The size correction (after Kumagai and Oba) uses a static permittivity of 13.2.", "The remaining notes are on the crystal's structure and ground state.", "The ground state's two gaps alone don't show whether spin–orbit coupling has inverted the bands.", "Without spin–orbit coupling, a narrow gap in r²SCAN+rVV10 of a compound of Sb, Te, Hg or Tl can be too wide as well as too narrow.", "With spin–orbit coupling a gap in r²SCAN+rVV10 is usually too narrow, unless the bands are inverted, so it needn't be nearer the real one than the gap without."], "caution": "Some of these results are doubtful; see the notes after them.", "values": {"host_band_gap_eV": 1.12, "stable_charges": [2, 1, 0], "transition_levels": [{"charges": "+2/+1", "above_valence_band_eV": 0.24, "below_conduction_band_eV": 0.88}, {"charges": "+1/0", "above_valence_band_eV": 0.39, "below_conduction_band_eV": 0.73}]}, "structure": {"cell": {"a": 6.519}, "sites": [["Hg", "1a", 0, 0, 0], ["Cd", "3c", 0, 0.5, 0.5], ["Te", "4e", 0.2506, 0.2506, 0.2506]], "relaxed_in": "r²SCAN+rVV10", "starting_structure": "an ordered model of a disordered alloy, made by putting other elements into a structure from the Materials Project or the Crystallography Open Database and relaxing it with the learned potential PET-OMat"}, "ground_state": {"method": "r²SCAN+rVV10", "program": "our DFT code", "energy_above_hull_meV_per_atom": 4, "magnetic_order": "none"}, "notes_on_the_results": {"notes": ["VASP then ran HSE06 on five of the defect's structures and on the perfect cell, with the atoms held. Those are the states that were stable in r²SCAN or might become so, and the hybrid hasn't tested any other charge. The valence-band top is the perfect cell's highest level, moved by r²SCAN's step from its k-point to the true top, and the gap of 1.1 eV is HSE06's by our DFT code. These values leave out spin–orbit coupling, which narrows the ground state's gap by 0.26 eV.", "As the Fermi level rises through the gap, the defect's charge goes from +2 to +1, then 0. (+2/+1) lies 0.24 eV above the valence-band top and 0.88 eV below the conduction-band bottom. (+1/0) lies 0.39 eV above the valence-band top and 0.73 eV below the conduction-band bottom. No negative state was found to be stable in the gap (though the crossing (0/−1) lies only 0.21 eV inside the conduction band).", "Counting from the valence-band top, the study from r²SCAN+rVV10's energies, in the same gap, has (+2/+1) at 0.18 eV; (+1/0) at 0.38 eV; (0/−2) at 1.10 eV.", "At a charge of +2, it has 4 Te at 2.94 to 2.98 Å, where Cd had 4 Te at 2.82 Å. At a charge of +1, with one unpaired electron and 82% of the atoms' spin on two Te, it has 4 Te at 2.93 to 3.37 Å, where Cd had 4 Te at 2.82 Å, and lies 0.6 Å off the site. At a charge of 0, it has 3 Te at 2.93 to 2.96 Å, where Cd had 4 Te at 2.82 Å, and lies 1.0 Å off the site.", "That near the valence-band top, and at so high a charge, (+2/+1) may not lie in the gap at all, given the error of the correction for the cell's size.", "Places off the site weren't searched at a charge of +4, and so small an ion may lie lower at one. Only the nearest neighbours are listed, so longer bonds may be left out.", "The charge +1 is stable by only 0.08 eV, which is within this method's error, so it may not be stable at all.", "Another form of this crystal is 1 meV per atom lower, so this one may be unstable to a distortion that this supercell can't hold."]}, "run_times": {"this_property": ["Our DFT code, r²SCAN single point, 2 runs (8 atoms): 6 s (32 k-points) and 10 s (128 k-points) on 4 vCPUs (AMD EPYC).", "Our DFT code, r²SCAN single point with band energies, 3 runs (8 atoms, 5×5×5 k-mesh): from 9 s (bands at 2 k-points) to 16 s (bands at 36 k-points) on 4 vCPUs (AMD EPYC), summing to 35 s.", "Our DFT code, HSE06 single point (8 atoms, 54 k-points): 28 s on 16 vCPUs (AMD EPYC).", "Our DFT code, r²SCAN DFPT Γ-point phonons, permittivity and Born charges with their ground state (8 atoms, 128 k-points, 128-point k-mesh for the density and further k-points of its own for the field's response): 70 s on 16 vCPUs (AMD EPYC).", "pydefect, finite-size charge corrections, 28 runs: 2 to 3 s each on 4 vCPUs, summing to 65 s.", "Its runs, timed or not, include those on the perfect crystal, and the semilocal search for the defect's structures."]}}